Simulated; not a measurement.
{"formula": "LaY2Rh2", "space_group": "Cmcm", "property": "relaxed structure and formation energy", "method": {"name": "r²SCAN", "program": "dft", "known_error": "On alloys and other crystals with few anions or none in our tests, it missed measured formation enthalpies by 0.05 eV per atom and volumes by 1.5% on average. Its competing phases and elements may have used any of our builds. Put on one zero, their energies agreed within 0.13 meV per atom in nine of ten, but about one magnetic run in fifty ended in another state."}, "notes": ["A learned potential took the relaxation's first steps, and DFT finished it. No distortion of lower symmetry was looked for, except any that an order of spins or orbitals brings, so the crystal may be unstable against one.", "The hull is built from a list of measured and predicted phases of these elements, in the same method. Most of those were relaxed by a learned potential and then loosely by DFT, which in a few left the potential's cell as it was.", "In our tests the cohesive energies of 22 transition metals missed by 0.4 eV per atom on average, and a compound carries its elements' errors in proportion.", "The states at the Fermi level are averaged over about 0.1 eV.", "A label such as Rh1 counts that element's sites, in the structure's order.", "The formation energy is relative to double hcp La, hcp Y (ferromagnetic in r²SCAN, unlike the real metal; the moments lower that metal by about 40 meV per Y atom) and fcc Rh.", "Our list of phases has no other structure of this formula, so none was compared."], "structure": {"cell": {"a": 3.864, "b": 13.215, "c": 9.978}, "sites": [["La", "4c", 0, 0.0961, 0.25], ["Y", "8f", 0, 0.355, 0.0699], ["Rh", "4a", 0, 0, 0], ["Rh", "4c", 0, 0.7555, 0.25]], "relaxed_in": "r²SCAN", "before_relaxation": {"source": "a calculated one from the Alexandria database", "space_group": "Cmcm", "cell": {"a": 3.874, "b": 13.294, "c": 10.007}, "sites": [["La", "4c", 0, 0.094, 0.25], ["Y", "8f", 0, 0.3537, 0.0695], ["Rh", "4a", 0, 0, 0], ["Rh", "4c", 0, 0.7544, 0.25]]}}, "values": {"formation_energy_eV_per_atom": -0.679, "energy_above_hull_meV_per_atom": 64, "cohesive_energy_eV_per_atom": 5.29, "band_gap_eV": 0.0, "states_at_fermi_level_per_eV_per_atom": 0.68, "unenhanced_sommerfeld_coefficient_mJ_per_K2_per_mol_of_atoms": 1.6, "density_g_per_cm3": 6.81, "volume_Å3_per_atom": 25.47, "magnetic_order": "none", "dimensions_of_bonding": 3, "is_polar": false, "nearest_neighbours_Å": {"La–Rh": 2.8, "Y–Rh": 2.81}, "neighbours": {"La": "4 Rh (2 at 2.80 and 2 at 2.86 Å), 6 Y (4 at 3.79 and 2 at 3.86 Å) and 2 La at 3.86 Å", "Y": "5 Rh (2 at 2.81, 2 at 2.95 and 1 at 3.51 Å), 5 Y (1 at 3.59, 2 at 3.66 and 2 at 3.86 Å) and 3 La (2 at 3.79 and 1 at 3.86 Å)", "Rh1": "2 La at 2.80 Å and 4 Y at 2.81 Å", "Rh2": "2 La at 2.86 Å and 6 Y (4 at 2.95 and 2 at 3.51 Å)"}, "shortest_distances_of_other_pairs_Å": {"Rh–Rh": 3.86}, "lowest_mixture_of_other_formulas": [{"formula": "Y5Rh3", "space_group": "P4/ncc", "share_of_atoms": 0.6, "formation_energy_eV_per_atom": -0.737, "structure_is_by_analogy": true}, {"formula": "La4Rh3", "space_group": "I-43d", "share_of_atoms": 0.35, "formation_energy_eV_per_atom": -0.736, "structure_is_from": "the Materials Project"}, {"formula": "YRh", "space_group": "Pm-3m", "share_of_atoms": 0.05, "formation_energy_eV_per_atom": -0.874, "structure_is_from": "the Materials Project"}], "energy_above_that_mixture_meV_per_atom": 64}, "notes_on_the_results": {"notes": ["No lower state came from starting with parallel or opposed spins."]}, "run_times": {"relaxation_and_ground_state": ["The learned potential PET-MAD, first guess at the structure, which DFT may not use (10 atoms): 14 s on 4 vCPUs (AMD EPYC).", "r²SCAN single point, 7 runs (10 atoms): from 17 s (144 k-points, light settings) to 53 s (144 k-points, spin-polarised, light settings) on 4 vCPUs, summing to 4.2 min.", "r²SCAN single point, 4 runs: from 6 s (10 atoms, 432 k-points) to 12 s (20 atoms, 72 k-points, spin-polarised, light settings) on 16 vCPUs (AMD EPYC), summing to 36 s.", "r²SCAN relaxation, 2 runs (10 atoms): 12 s (432 k-points, 5 steps) and 26 s (160 k-points, 6 steps) on 16 vCPUs.", "r²SCAN single point with band energies (10 atoms, 160 k-points, bands at 168 k-points): 7 s on 16 vCPUs (AMD EPYC).", "Together these used 39 vCPU-minutes."]}}